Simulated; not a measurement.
{"material": "amorphous C₆₃H₁₈Si₁₃N₆ at 2.643 g/cm³", "nominal_atomic_percent": {"C": 63.0, "H": 18.0, "N": 6.0, "Si": 13.0}, "how_its_cells_were_made": "Learned potentials (NEPs) cooled 6 melts of about 115 atoms (starting temperature 4000 K) at 8.8 to 35 K/ps, at the stated density. Of several coolings of each, the amorphous one of lowest energy was annealed by the learned potential PET-MAD. The amorphous ones were 6 from NEP89. VASP, in r²SCAN+rVV10 without spin, then relaxed each glass's atoms at 0 K. Springs hindered gas molecules from forming while it was hot. The density is an input. So fast a quench leaves far more dangling bonds than a real film has, and the composition may really crystallise or unmix.", "cells": 6, "density": {"method": "It's an input.", "g_per_cm3": 2.64}, "pressure": {"method": "The static pressure at that density, in r²SCAN+rVV10 by our DFT code.", "known_error": "It was within 1.5 GPa of VASP's in 19 films. It depends on the quench, and isn't a prediction of a deposited film's stress.", "caution": "Some of these results are doubtful; see the notes after them.", "gpa": 10.2, "notes_on_the_results": {"caution": ["At this density the quenched network is strongly compressed, so the values below aren't those of a film that is free of stress."]}}, "thermal_conductivity": {"method": "Calculated by the harmonic theory of Allen and Feldman, in r²SCAN+rVV10 without spin, by our plane-wave PAW DFT code. That relaxed each cell's atoms again at its volume, to 0.003 eV/Å, and found its force constants by perturbation theory, at 500 eV and the k-point (¼, ¼, ¼). They were interpolated to 4×4×4 wavevectors. The long-ranged forces of the Born charges are left out in every cell, where the filled and empty levels at that k-point, which may be a defect's, lie within 0.5 eV, and the levels there are smeared by 0.05 eV. A mode's diffusivity sums its couplings to the others by the heat flux, and we gave that sum's delta function a Gaussian's standard deviation of 2.3 to 2.4 meV, which is four spacings of the lower half of the modes. The modes have Bose–Einstein statistics, and the structure is frozen at every temperature. Anharmonicity, the long free paths of sound waves, any electrons' heat and a film's interfaces are left out.", "known_error": "It failed its check, and can read far too low. For 17 films of silicon nitride, silicon and carbon at room temperature, it gave a median 0.7 of the measured value, and 0.4 to 1.0 for eight in ten. It told them apart no better than one constant does. Hydrogenated silicon came out at a third of the measured value, and a bulk diamond-like carbon at under a tenth. Three carbon films read 0.8 to 1.5 at room temperature, and 0.4 to 0.9 at 100 K.", "numerical_tests": "In tests on ten networks' cells, more k-points moved the value at 300 K by 1% or less, and the Born charges' forces by up to 3%. Twice the atoms raised silicon's by 11%. VASP's force constants, with our own sum, agreed within about 1% in one cell.", "cautions": ["Some of these results are doubtful; see the notes after them."], "at_300_k_w_per_m_k": 1.35, "its_standard_error_over_the_cells": 0.03, "by_cell_at_300_k_w_per_m_k": {"1": 1.48, "2": 1.32, "3": 1.35, "4": 1.31, "5": 1.35, "6": 1.3}, "thermal_diffusivity_at_300_k_mm2_per_s": 0.665, "by_temperature_w_per_m_k": {"100 K": 0.43, "150 K": 0.726, "200 K": 0.979, "250 K": 1.19, "300 K": 1.35, "400 K": 1.59, "500 K": 1.74, "600 K": 1.84}, "notes_on_the_results": {"cautions": ["In every cell, halving or doubling the Gaussian changes the value at 100 K by 17 to 26%."]}}, "minimum_thermal_conductivity": {"method": "Cahill and Pohl's formula, for comparison, with the speeds of sound from Voigt's averages of VASP's r²SCAN+rVV10 elastic constants. For those a learned potential proposed how the ions follow a strain.", "known_error": "For 17 films, the value at 300 K was a median 0.75 of the measured one, and 0.55 to 1.5 for eight in ten. It told them apart no better than one constant does.", "longitudinal_and_transverse_speeds_km_per_s": [11.5, 6.55], "at_300_k_w_per_m_k": 1.9, "at_high_temperature_w_per_m_k": 3.5}, "thermodynamics": {"method": "Our harmonic sums over the same r²SCAN+rVV10 modes of our DFT code, at constant volume.", "known_error": "They weren't checked against measurements. They leave out anharmonicity, expansion, the glass transition and the configurational entropy.", "heat_capacity_j_per_g_k": {"100 K": 0.142, "150 K": 0.294, "200 K": 0.457, "250 K": 0.617, "300 K": 0.769, "400 K": 1.03, "500 K": 1.23, "600 K": 1.38}, "vibrational_entropy_at_300_k_j_per_k_and_mole_of_atoms": 6.09, "zero_point_energy_mev_per_atom": 177.0}, "vibrations": {"method": "Our sums over the same harmonic r²SCAN+rVV10 modes and Allen–Feldman diffusivities of our DFT code, with the cells pooled. A participation ratio is 1 where all atoms share a mode's energy equally.", "known_error": "They weren't checked against measurements. In four cells of various glasses, VASP's wavenumbers agreed within about 5 cm⁻¹ (root mean square). So small a cell describes the lowest band poorly, and overstates a localised mode's participation ratio.", "columns": ["per cent of the modes", "their mean diffusivity in mm²/s", "per cent of the conductivity at 300 K", "their mean participation ratio at Γ"], "by_wavenumber_per_cm": {"0 to 200": [3.7, 1.617, 23.2, 0.31], "200 to 400": [13.9, 0.813, 37.8, 0.34], "400 to 600": [14.7, 0.591, 22.2, 0.39], "600 to 800": [15.5, 0.433, 11.5, 0.37], "800 to 1000": [13.8, 0.252, 3.7, 0.25], "1000 to 1200": [12.6, 0.161, 1.2, 0.2], "1200 to 1400": [11.7, 0.09, 0.3, 0.14], "1400 to 1600": [6.2, 0.051, 0.1, 0.08], "1600 to 1800": [1.9, 0.026, 0.0, 0.05], "2000 to 2200": [0.1, 0.0, 0.0, 0.01], "2200 to 2400": [0.1, 0.0, 0.0, 0.01], "2400 to 2600": [0.1, 0.0, 0.0, 0.01], "2600 to 2800": [0.1, 0.0, 0.0, 0.01], "2800 to 3000": [0.8, 0.0, 0.0, 0.01], "3000 to 3200": [4.0, 0.001, 0.0, 0.01], "3200 to 3400": [0.5, 0.0, 0.0, 0.01], "3400 to 3600": [0.1, 0.0, 0.0, 0.01]}}, "run_times": ["r²SCAN+rVV10 relaxation, perturbation theory and Allen–Feldman sums in our DFT code, 6 runs (112 to 116 atoms): 378 to 472 s each on 16 vCPUs (AMD EPYC)."]}